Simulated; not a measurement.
{"formula": "RhIr2Zn3Ga3", "space_group": "P-62m", "property": "optical response and colour of a metal", "method": {"name": "r²SCAN", "program": "dft", "known_error": "In our tests on 21 metals, its reflectance near 633 nm missed the measured one by 4 percentage points in the median, but by 19 to 28 in copper, TiN and AuAl₂, and in an earlier test by 38 in VN."}, "notes": ["The spectrum is that of independent particles, without local fields or spin–orbit coupling. The free electrons' damping isn't calculated, but taken as 0.1 eV. The transitions between bands are smeared by 0.1 eV, and their lifetimes, which would smooth peaks and dips, are left out.", "A reflectance is a flat surface's at normal incidence, and the colour is that of its mirror reflection in daylight. They and ε are means over polarisations. The film is free-standing and has that mean ε, and the sunlight is AM1.5G. The sphere is far smaller than the wavelength, and a value for a range is a mean over photon energy. The dip is the lowest clear local minimum from 390 to 750 nm, and its place is only rough.", "The lowest plasmon is taken as the first energy at which ε₁ rises through zero with an ε₂ under 2, or under 5 if that zero is sharp. The strongest peak of energy loss can lie far higher. Over 8 eV ε₁ often grazes zero, so the plasmon can be many eV wide, and another zero could have counted. Its energy hasn't been tested against measurement."], "structure": {"cell": {"a": 7.108, "c": 2.975}, "sites": [["Rh", "1a", 0, 0, 0], ["Ir", "2d", "1/3", "2/3", 0.5], ["Zn", "3f", 0.3841, 0, 0], ["Ga", "3g", 0.7127, 0, 0.5]], "relaxed_in": "r²SCAN", "starting_structure": "a calculated one from the Alexandria database"}, "values": {"unscreened_plasma_energy_of_free_electrons_eV": 5.55, "least_unscreened_plasma_energy_over_polarisations_eV": 3.93, "polarisation_of_plasmon_and_onset": "across c", "lowest_plasmon_eV": 17.87, "interband_onset_eV": null, "reflectance_percent": {"450 nm": 49, "550 nm": 48, "633 nm": 56, "650 nm": 58}, "permittivity_at_633_nm": {"ε1": -1.7, "ε2": 12}, "dip_in_reflectance": {"wavelength_nm": 560, "reflectance_percent": 47}, "interband_ε2": {"0.5 eV": 70, "0.75 eV": 28, "1 eV": 31, "1.25 eV": 28, "1.5 eV": 17, "2 eV": 12, "3 eV": 11, "5 eV": 9.4}, "plasmonic_quality_−ε1/ε2_at_633_nm": 0.14, "colour_CIELAB": {"L*": 76, "a*": 3, "b*": 0, "C*": 3}, "sunlight_absorbed_by_an_opaque_piece_percent": 38, "daylight_through_a_10_nm_film_percent": 32, "width_of_hyperbolic_range_eV": 0.0, "absorption_of_a_small_sphere_in_water_um2_per_um3": {"400 to 700 nm": 18, "700 to 1350 nm": 4.5}, "mean_interband_ε2_from_800_to_2500_nm": 30}, "ground_state": {"method": "r²SCAN", "program": "dft", "energy_above_hull_meV_per_atom": 109, "magnetic_order": "none"}, "notes_on_the_results": {"notes": ["The free electrons' plasma energy is 5.55 eV (6.2 across c and 3.9 along c). The plasmon is given for light polarised across c, where the crystal conducts best. That polarisation's ε₁ first rises through zero at 3.64 eV, but with an ε₂ of 8.5 that is too damped to count as a plasmon. The lowest zero that is sharp, or has little loss, is the plasmon at 17.87 eV.", "Up to 8 eV, the mean ε₂ of the transitions between bands has a local peak of 15 at 2.5 eV. For light polarised across c, the ε₂ of the transitions between bands is already over 1 at 0.3 eV, the lowest energy that is looked at, so no onset is given. A clear window, in which it stays under 1 just above the plasmon, is looked for only where the plasmon lies under 5 eV.", "At 633 nm, by axis, ε is −7.7 + 10i across c and 10 + 15i along c. Depending on the polarisation, it reflects 63% across c and 43% along c, a contrast of 19 points by the unrounded values.", "The absorption of a small sphere of it in water has no strong, clear peak between 0.5 and 5 eV, but rises to 53 μm² per μm³ by 5 eV. The sphere's plasmon needs ε₁ near −3.5 and a small ε₂.", "From 0.84 eV to 3.64 eV, ε₁ is negative for one polarisation and positive for another, and that is the widest of several such stretches. But to count as hyperbolic it has to be larger in size than ε₂ in both, and no such range is 0.05 eV wide. Within that stretch it comes nearest at 1.88 eV, where ε is −10 + 10i across c and 10 + 13i along c."]}, "run_times": {"this_property": ["r²SCAN single point with independent-particle optics (9 atoms, 540 k-points, 122 bands, k·p interpolation between the k-points): 73 s on 4 vCPUs (Intel Xeon)."]}}